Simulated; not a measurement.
{"material": "amorphous Zr₆₁Al₃₉ oxynitride with 44% N", "family": "amorphous high-κ oxides", "design": {"base": "Zr", "second": "Al", "second_percent": 39, "third": null, "third_percent": 0, "fourth": null, "fourth_percent": 0, "nitrogen": 44}, "nominal_atomic_percent": {"Al": 15.73, "N": 26.25, "O": 33.41, "Zr": 24.6}, "method": "One cell of this glass, which learned potentials quenched from the melt and DFT then relaxed. One cell's values scatter about the glass's. Springs kept the hot anions from pairing. So fast a quench leaves more disorder than a real glass has, and the composition may really crystallise or unmix. VASP then calculated the cells in r²SCAN+rVV10 at one k-point, without spin. A cell counts as relaxed if no force is over 0.15 eV/Å. A learned potential proposes how the ions follow a strain or a field, and directions in which it slides are pinned. That can leave one cell's modulus a fifth too high. The moduli are Voigt's averages, an upper bound. Neighbours are counted within 1.32 times the cation's usual distance to its three nearest anions, and their means are over the cations. The mean bond length averages each kind of bond's median. The formation energy is from the elements' crystals and molecules, whose runs had their own cutoff and k-meshes, with no correction. The electrons' responses are plain r²SCAN's. The spectrum is of independent electrons on a finer mesh, with the empty bands raised by HSE06's shift. Tauc's line is fitted where α is 30,000 to 200,000 per cm, and no gap is given where it ends well below the cells' lowest transitions. The index is at 633 nm, from ε∞ in a finite field, with that spectrum's dispersion.", "check_against_measurements": {"summary": "Against measurements on dense films and bulk glasses of oxides and oxynitrides, this method's mean error, and its root-mean-square error in a change, were: density 1% low and 5% (45 cases); Young's modulus 18% low and 21% (29 cases); index 1% high and 3% (34 cases); dielectric constant κ 3% low and 37% (76 cases); Tauc gap 13% low and 23% (31 cases, and 1 with no value). Over amorphous materials of all sorts, they were 1% high and 2% for 50 bond lengths, and 1% high and 13% for 53 coordination numbers. No formation energy or thermal conductivity was compared.", "properties": {"density": {"bar": "met", "least_change_taken_as_resolved": "12%"}, "Young's modulus": {"bar": "missed, with an error in a change of 21% (23% among films), against a bar of 11% and 64% for predicting no change", "least_change_taken_as_resolved": "26%"}, "refractive index": {"bar": "missed, with an error in a change of 4.1% among films, against a bar of 3.5% and 19% for predicting no change", "least_change_taken_as_resolved": "7%"}, "dielectric constant κ": {"bar": "missed, with an error in a change of 37% (45% among films), against a bar of 15% and 90% for predicting no change", "least_change_taken_as_resolved": "57%"}, "Tauc gap": {"bar": "missed, with an error in a change of 23%, against a bar of 9% and 39% for predicting no change", "least_change_taken_as_resolved": "26%"}, "mean bond length": {"bar": "missed, with an error in a change of 2.7% among films, against a bar of 2% and 22% for predicting no change", "least_change_taken_as_resolved": "4%"}, "mean coordination number": {"bar": "missed, with an error in a change of 13% (15% among films), against a bar of 10% and 69% for predicting no change", "least_change_taken_as_resolved": "17%"}}}, "known_limit": "In the comparison with measurements, five of nine films with much La or Zr had a calculated κ of 1.6 to 1.8 times the measured one, though two of LaLuO₃ had a third too little. So a rise in κ that comes from adding either may not be real.", "atoms_in_the_cell": {"Al": 16, "N": 26, "O": 33, "Zr": 24}, "density_g_per_cm3": 4.586, "youngs_modulus_gpa": 132.661, "mean_coordination": 5.025, "mean_bond_length_angstrom": 2.045, "formation_energy_ev_per_atom": -2.549, "bulk_modulus_gpa": 124.969, "shear_modulus_gpa": 50.134, "failures": [], "structure_from_the_learned_potential": {"cubic_cell_side_angstrom": 10.804, "positions_angstrom": {"Al": [[10.46, 8.937, 6.04], [5.367, 4.289, 7.857], [10.587, 5.843, 5.9], [0.843, 7.337, 3.429], [9.973, 4.554, 8.651], [2.466, 2.769, 10.344], [8.36, 2.003, 8.354], [2.222, 0.514, 8.098], [2.137, 10.041, 2.524], [8.969, 7.193, 3.672], [10.536, 4.472, 3.016], [4.572, 9.943, 0.321], [2.294, 7.735, 6.849], [3.874, 7.873, 4.237], [5.502, 5.114, 2.712], [6.405, 7.124, 4.245]], "N": [[5.178, 0.652, 10.313], [5.985, 3.043, 6.658], [6.428, 4.062, 1.39], [10.311, 6.285, 2.632], [1.523, 6.13, 6.358], [9.566, 3.372, 1.948], [3.872, 5.182, 7.393], [5.512, 3.382, 9.517], [3.854, 0.002, 7.187], [6.093, 9.537, 1.214], [7.006, 0.708, 8.268], [9.311, 5.526, 7.203], [6.677, 5.593, 7.881], [8.323, 0.863, 3.428], [8.466, 8.693, 2.636], [6.371, 0.256, 5.237], [1.142, 1.02, 6.714], [9.536, 8.646, 7.578], [2.048, 3.509, 5.059], [9.886, 10.28, 5.027], [1.453, 0.773, 3.313], [5.733, 1.485, 2.681], [0.66, 3.757, 7.911], [2.598, 7.34, 8.622], [7.862, 6.765, 5.218], [8.67, 3.508, 9.435]], "O": [[9.965, 0.26, 1.001], [9.368, 0.829, 9.287], [7.578, 1.674, 0.617], [6.836, 6.493, 2.648], [8.927, 2.452, 6.636], [1.352, 10.108, 9.102], [2.777, 4.518, 10.139], [2.46, 6.781, 3.819], [1.455, 4.231, 2.518], [8.45, 6.3, 0.118], [1.407, 9.069, 6.175], [0.147, 5.564, 9.764], [10.448, 7.448, 4.895], [5.945, 6.641, 10.311], [7.159, 3.664, 4.308], [5.605, 8.695, 4.231], [1.778, 6.931, 0.764], [3.651, 1.396, 4.717], [0.042, 8.433, 10.583], [6.163, 8.365, 7.64], [3.328, 2.789, 1.152], [4.336, 5.957, 1.72], [3.87, 8.002, 6.064], [3.175, 9.448, 3.816], [2.996, 1.799, 9.021], [4.904, 6.227, 4.344], [2.925, 9.904, 0.97], [0.851, 2.462, 10.721], [4.255, 8.709, 9.919], [4.401, 3.853, 3.665], [10.186, 4.44, 4.817], [0.757, 8.918, 2.679], [8.218, 9.06, 10.238]], "Zr": [[9.818, 2.157, 0.264], [10.01, 9.683, 9.252], [8.406, 0.684, 5.477], [7.739, 2.749, 2.54], [7.733, 4.319, 6.192], [2.68, 5.248, 1.226], [6.565, 10.458, 3.12], [7.237, 7.864, 1.0], [5.115, 1.518, 8.372], [2.164, 8.524, 10.205], [0.457, 2.846, 6.209], [7.218, 0.059, 10.289], [4.88, 7.095, 8.664], [5.438, 2.24, 4.746], [7.993, 7.19, 7.271], [5.273, 9.677, 6.339], [10.364, 6.647, 0.496], [2.155, 0.074, 5.256], [7.016, 4.743, 10.236], [1.997, 5.263, 8.345], [2.554, 2.552, 3.29], [5.311, 2.373, 0.751], [9.867, 10.296, 2.842], [3.15, 5.162, 5.332]]}}, "structure_relaxed_by_dft": {"cubic_cell_side_angstrom": 10.835, "positions_angstrom": {"Al": [[10.442, 9.02, 5.968], [5.423, 4.371, 7.904], [10.685, 5.854, 5.95], [0.873, 7.369, 3.456], [10.035, 4.555, 8.718], [2.421, 2.785, 10.344], [8.369, 1.967, 8.34], [2.223, 0.497, 8.128], [2.174, 10.097, 2.557], [9.061, 7.045, 3.689], [10.612, 4.396, 3.052], [4.563, 9.976, 0.326], [2.281, 7.859, 6.89], [3.912, 7.968, 4.347], [5.444, 5.137, 2.607], [6.41, 7.116, 4.253]], "N": [[5.165, 0.669, 10.359], [6.065, 3.172, 6.694], [6.446, 4.06, 1.392], [10.45, 6.207, 2.654], [1.568, 6.214, 6.405], [9.588, 3.303, 1.996], [3.939, 5.31, 7.467], [5.505, 3.411, 9.541], [3.885, 0.012, 7.259], [6.108, 9.571, 1.204], [6.952, 0.704, 8.277], [9.385, 5.545, 7.244], [6.768, 5.642, 8.016], [8.173, 0.683, 3.159], [8.634, 8.399, 2.473], [6.428, 0.354, 5.259], [1.185, 1.03, 6.713], [9.546, 8.675, 7.527], [2.139, 3.586, 5.083], [9.771, 10.302, 4.91], [1.637, 0.83, 3.378], [5.505, 1.515, 2.675], [0.704, 3.837, 7.917], [2.574, 7.427, 8.662], [7.875, 6.563, 5.164], [8.702, 3.482, 9.423]], "O": [[10.041, 0.209, 0.965], [9.316, 0.792, 9.324], [7.572, 1.69, 0.564], [6.651, 6.526, 2.601], [9.014, 2.435, 6.681], [1.31, 10.141, 9.106], [2.767, 4.516, 10.127], [2.478, 6.902, 3.923], [1.479, 4.12, 2.568], [8.441, 6.248, 0.132], [1.363, 9.136, 6.13], [0.115, 5.572, 9.882], [10.462, 7.442, 4.907], [5.917, 6.651, 10.384], [7.542, 3.163, 4.467], [5.711, 8.74, 4.367], [1.721, 7.001, 0.793], [3.717, 1.501, 4.907], [0.005, 8.461, 10.561], [6.235, 8.37, 7.659], [3.279, 2.809, 1.123], [4.152, 5.833, 1.711], [3.87, 8.189, 6.155], [3.318, 9.54, 3.789], [2.958, 1.784, 9.063], [4.855, 6.346, 4.436], [2.911, 9.935, 0.976], [0.786, 2.583, 10.708], [4.254, 8.76, 9.94], [4.616, 3.93, 3.763], [10.257, 4.435, 4.865], [0.792, 8.979, 2.747], [8.199, 9.061, 10.222]], "Zr": [[9.831, 2.115, 0.259], [10.002, 9.696, 9.228], [8.417, 0.886, 5.219], [7.739, 2.712, 2.468], [7.878, 4.31, 6.229], [2.488, 5.211, 1.167], [6.332, 10.549, 3.118], [7.182, 7.827, 0.946], [5.086, 1.559, 8.459], [2.127, 8.579, 10.268], [0.552, 2.88, 6.23], [7.202, 0.04, 10.298], [4.901, 7.159, 8.699], [5.493, 2.33, 4.87], [8.045, 7.19, 7.245], [5.384, 9.792, 6.447], [10.327, 6.721, 0.553], [2.267, 0.103, 5.295], [7.069, 4.741, 10.233], [2.029, 5.366, 8.378], [2.737, 2.549, 3.303], [5.269, 2.403, 0.741], [9.753, 10.126, 2.735], [3.193, 5.265, 5.389]]}}, "run_times": ["melt and quench on the learned potential PET-MAD-S 1.6 (with VASP's single points, to correct its pressure), 6 runs (97 to 102 atoms): 5,882 to 9,170 s each on 4 vCPUs (AMD EPYC, Intel Xeon).", "r²SCAN+rVV10 relaxation in VASP, 6 runs (97 to 102 atoms): 242 to 686 s each on 16 vCPUs (AMD EPYC, Intel Xeon).", "r²SCAN response to a field in VASP, 4 runs (97 to 102 atoms): 1,228 to 1,856 s each on 16 vCPUs (AMD EPYC, Intel Xeon).", "r²SCAN+rVV10 force constants in VASP, 4 runs (97 to 102 atoms): 345 to 913 s each on 16 vCPUs (AMD EPYC, Intel Xeon).", "r²SCAN+rVV10 elastic constants in VASP, 6 runs (97 to 102 atoms): 737 to 1,039 s each on 16 vCPUs (AMD EPYC, Intel Xeon).", "HSE06 levels in VASP, 4 runs (97 to 102 atoms): 193 to 262 s each on 16 vCPUs (AMD EPYC, Intel Xeon).", "r²SCAN optical spectrum in VASP, 4 runs (97 to 102 atoms): 471 to 1,146 s each on 16 vCPUs (AMD EPYC, Intel Xeon)."]}